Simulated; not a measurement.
{"formula": "PrSmBr5", "space_group": "P2_1/m", "property": "relaxed structure and formation energy", "method": {"name": "r²SCAN+rVV10", "program": "our DFT code", "known_error": "On compounds with a large volume per atom in our tests, it missed measured formation enthalpies by 0.06 eV per atom and volumes by 1.7% on average. Its competing phases and elements may have used any of our builds. Put on one zero, their energies agreed within 0.13 meV per atom in nine of ten, but about one magnetic run in fifty ended in another state."}, "notes": ["A learned potential took the relaxation's first steps, and DFT finished it. No distortion of lower symmetry was looked for, except any that an order of spins or orbitals brings, so the crystal may be unstable against one.", "The hull is built from a list of measured and predicted phases of these elements, in the same method. Most of those were relaxed by a learned potential and then loosely by DFT, which in a few left the potential's cell as it was.", "A label such as Br1 counts that element's sites, in the structure's order.", "Our list of phases has no other structure of this formula, so none was compared.", "Pr and Sm are calculated as trivalent, with their 4f electrons held in the core, so those moments and levels are left out. Their PAW files are pslibrary's, regenerated with an added f projector that was set by agreement with VASP.", "Its gap is called direct or indirect in the zone of the magnetic cell, which is twice as large as the crystal's primitive cell and folds its bands.", "r²SCAN+rVV10 can choose the wrong magnetic order, or give one to a crystal that really has none."], "caution": "Some of these results are doubtful; see the notes after them.", "structure": {"cell": {"a": 7.775, "b": 4.14, "c": 13.203, "beta": 89.14}, "sites": [["Pr", "2e", 0.0789, 0.25, 0.1622], ["Sm", "2e", 0.5775, 0.25, 0.6579], ["Br", "2e", 0.1533, 0.25, 0.9294], ["Br", "2e", 0.3109, 0.25, 0.4891], ["Br", "2e", 0.6635, 0.25, 0.276], ["Br", "2e", 0.6437, 0.25, 0.878], ["Br", "2e", 0.9539, 0.25, 0.6732]], "relaxed_in": "r²SCAN+rVV10", "before_relaxation": {"source": "a calculated one from the Alexandria database", "space_group": "P2_1/m", "cell": {"a": 8.521, "b": 4.124, "c": 13.792, "beta": 94.09}, "sites": [["Pr", "2e", 0.1003, 0.25, 0.1526], ["Sm", "2e", 0.5814, 0.25, 0.6554], ["Br", "2e", 0.137, 0.25, 0.9286], ["Br", "2e", 0.3209, 0.25, 0.4833], ["Br", "2e", 0.6344, 0.25, 0.2888], ["Br", "2e", 0.6483, 0.25, 0.8724], ["Br", "2e", 0.9337, 0.25, 0.6895]]}}, "values": {"formation_energy_eV_per_atom": -2.104, "energy_above_hull_meV_per_atom": 0, "band_gap_eV": 0.57, "gap_is_direct": false, "least_direct_gap_eV": 0.71, "density_g_per_cm3": 5.4, "volume_Å3_per_atom": 30.35, "magnetic_order_without_4f_moments": "antiferromagnetic", "kind_of_order_is_decided_in_this_method": false, "net_moment_without_4f_moments_μB_per_formula_unit": 0.0, "dimensions_of_bonding": 3, "is_polar": false, "nearest_neighbours_Å": {"Sm–Br": 2.92, "Pr–Br": 3.01}, "neighbours": {"Pr": "8 Br (7 at 3.01 to 3.12 and 1 at 3.54 Å)", "Sm": "7 Br at 2.92 to 3.07 Å", "Br1": "3 Pr (2 at 3.01 and 1 at 3.12 Å)", "Br2": "3 Sm (2 at 2.96 and 1 at 3.07 Å)", "Br3": "2 Sm at 2.92 Å (90° apart) and 1 Pr at 3.54 Å", "Br4 and Br5": "1 Sm at 2.94 to 2.96 Å and 2 Pr at 3.01 to 3.03 Å"}, "lowest_mixture_of_other_formulas": [{"formula": "Pr2Br5", "space_group": "P2_1/m", "share_of_atoms": 0.5, "formation_energy_eV_per_atom": -2.112, "structure_is_from": "the Materials Project"}, {"formula": "Sm2Br5", "space_group": "P2_1/m", "share_of_atoms": 0.5, "formation_energy_eV_per_atom": -2.094, "structure_is_by_analogy": true}], "energy_above_that_mixture_meV_per_atom": -2}, "notes_on_the_results": {"notes": ["Its only moments lie outside the 4f shells of Pr and Sm. The real crystal's order would be set by the 4f moments, which are left out.", "Through its 8 Br, Pr shares faces with 2 Pr, edges with 2 Pr and 2 Sm, and corners with 2 Sm. Through its 7 Br, Sm shares edges with 2 Pr and 4 Sm, and corners with 2 Pr.", "The crystal's strongest bonds, judged by their lengths, formed layers before its relaxation, and now form a three-dimensional network. A bond that joins them, Pr–Br, has shortened from 4.51 to 3.54 Å.", "The formation energy is relative to double hcp Pr, rhombohedral Sm and solid Br₂.", "Holding 4f in the core leaves false steps in formation energy from one lanthanide to the next. The energy above the hull mostly cancels these steps. A frozen 4f shell overstates the lanthanides' contraction. In our r²SCAN tests against measured cells, insulators' volumes were typically 2% too large with Pr or Nd and 1 to 2% too small with Dy to Tm, against 0.5% too large with Y, La or Lu. Sm's empty 4f level may really lie below the conduction band, and narrow the gap. Sm is really divalent in salts such as its diiodide, but is held trivalent here. This crystal's salt-forming anions can't take three electrons from each Sm, so it may really hold Sm²⁺, with another gap, volume and energy, or lie above a mixture that does.", "The magnetic order is undecided, since the lowest states are too close to rank with confidence.", "The gap depends on the order: in r²SCAN+rVV10 and on the same k-points, another state, with a net moment of 1.0 μB per formula unit, has a gap that is 0.25 eV narrower."]}, "run_times": {"relaxation_and_ground_state": ["The learned potential PET-OMat, first guess at the structure, which DFT may not use (14 atoms): 8 s on 4 vCPUs (AMD EPYC).", "Our DFT code, r²SCAN+rVV10 single point, 2 runs (14 atoms): 19 s (30 k-points, light settings) and 34 s (24 k-points, spin-polarised) on 4 vCPUs (Intel Xeon).", "Our DFT code, r²SCAN+rVV10 single point, 30 runs (spin-polarised): from 4 s (14 atoms, 36 k-points, light settings) to 34 s (28 atoms, 24 k-points, light settings) on 16 vCPUs, summing to 6.8 min.", "Our DFT code, r²SCAN+rVV10 relaxation, 2 runs (14 atoms, 48 k-points, spin-polarised): 12 s (2 steps) and 36 s (8 steps) on 16 vCPUs (Intel Xeon).", "Our DFT code, r²SCAN+rVV10 single point with band energies, 3 runs (28 atoms, 48 k-points, spin-polarised): from 37 s (bands at 10 k-points) to 87 s (bands at 63 k-points) on 16 vCPUs (Intel Xeon), summing to 3.3 min.", "Together these used 3.0 vCPU-hours."]}}